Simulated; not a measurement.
{"formula": "SrCa14Y", "space_group": "Amm2", "property": "magnetic moments under pressure", "method": {"name": "r²SCAN, from cells of slightly less and more volume with the shape and atoms relaxed, at 0 K", "program": "dft", "known_error": "In our tests of r²SCAN on three strongly magnetic metals, the net moment's fall with pressure was within 12% of the measured one in two of them, but three times too small in YFe₂, and in 29 crystals whose d ln m/d ln V was 1 or more, another meta-GGA found no magnetic order in half, and typically differed by a factor of two in the rest."}, "notes": ["The remaining notes are on the crystal's structure and ground state.", "r²SCAN can give a metal moments that are too large, or that the real one lacks, and can choose the wrong order."], "caution": "Some of these results are doubtful; see the notes after them.", "structure": {"cell": {"a": 12.897, "b": 7.872, "c": 13.6}, "sites": [["Sr", "2a", 0, 0, 0], ["Ca", "2b", 0.5, 0, 0.1671], ["Ca", "2b", 0.5, 0, 0.6663], ["Ca", "4c", 0.2447, 0, 0.336], ["Ca", "4c", 0.2521, 0, 0.8329], ["Ca", "4d", 0, 0.2483, 0.7506], ["Ca", "4e", 0.5, 0.2487, 0.4166], ["Ca", "8f", 0.2488, 0.2453, 0.5831], ["Y", "2a", 0, 0, 0.5016]], "relaxed_in": "r²SCAN", "starting_structure": "a calculated one from the Alexandria database"}, "values": {"log_moment_slope_with_log_volume": 0.33, "hydrostatic_bulk_modulus_GPa": 18.4}, "ground_state": {"method": "r²SCAN", "program": "dft", "energy_above_hull_meV_per_atom": 30, "magnetic_order": "antiferromagnetic"}, "notes_on_the_results": {"notes": ["Those differ slightly, which adds to the error of any difference between the runs, and can by itself fail a check.", "With 2% less and more volume (steps of 0.02 in ln V), and the shape and atoms relaxed, in the same magnetic order, the pressure changes by +0.38 and −0.36 GPa, which is a bulk modulus of 18.4 GPa. Each 1% of volume changes a by 0.32%, b by 0.34% and c by 0.33%.", "The integral of the spin density's size, which is 0.45 μB per atom, changes by −0.62% when squeezed and by +0.71% when stretched, so d ln m/d ln V is 0.33.", "Its elastic constants didn't settle whether the structure is mechanically stable, and these results are for it with its symmetry kept.", "The remaining notes are on the crystal's structure and ground state.", "In its magnetic order, a distortion shifts atoms by up to 0.07 Å, which is averaged out in the structure that is given."]}, "run_times": {"this_property": ["r²SCAN relaxation in a fixed cell, with its SCF unconverged, 3 runs (64 atoms, 49 k-points, spin-polarised): 2.0 to 4.5 h each on 16 vCPUs, summing to 9.4 h.", "r²SCAN relaxation in a fixed cell, 3 runs (64 atoms, 49 k-points, spin-polarised, 2 steps): 2.7 to 6.5 h each on 32 vCPUs (Intel Xeon), summing to 14 h.", "r²SCAN relaxation in a fixed cell, 4 runs (64 atoms, 49 k-points, spin-polarised): from 13 min (1 step) to 31 min (3 steps) on 32 vCPUs (Intel Xeon), summing to 86 min.", "r²SCAN relaxation in a fixed cell (64 atoms, 49 k-points, spin-polarised, 1 step): 25 min on 16 vCPUs (Intel Xeon).", "Together these used 652 vCPU-hours."]}}